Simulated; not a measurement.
{"formula": "Rh7Bi", "space_group": "Fm-3m", "property": "optical response and colour of a metal", "method": {"name": "r²SCAN", "program": "dft", "known_error": "In our tests on 21 metals, its reflectance near 633 nm missed the measured one by 4 percentage points in the median, but by 19 to 28 in copper, TiN and AuAl₂, and in an earlier test by 38 in VN."}, "notes": ["The spectrum is that of independent particles, without local fields or spin–orbit coupling. The free electrons' damping isn't calculated, but taken as 0.1 eV. The transitions between bands are smeared by 0.1 eV, and their lifetimes, which would smooth peaks and dips, are left out.", "A reflectance is a flat surface's at normal incidence, and the colour is that of its mirror reflection in daylight. They and ε are means over polarisations. The film is free-standing and has that mean ε, and the sunlight is AM1.5G. The sphere is far smaller than the wavelength, and a value for a range is a mean over photon energy.", "The lowest plasmon is taken as the first energy at which ε₁ rises through zero with an ε₂ under 2, or under 5 if that zero is sharp. The strongest peak of energy loss can lie far higher. Over 8 eV ε₁ often grazes zero, so the plasmon can be many eV wide, and another zero could have counted. Its energy hasn't been tested against measurement."], "structure": {"cell": {"a": 7.799}, "sites": [["Rh", "4a", 0, 0, 0], ["Rh", "24d", 0, 0.25, 0.25], ["Bi", "4b", 0.5, 0.5, 0.5]], "relaxed_in": "r²SCAN", "starting_structure": "a calculated one from the Alexandria database"}, "values": {"unscreened_plasma_energy_of_free_electrons_eV": 5.73, "lowest_plasmon_eV": 22.36, "interband_onset_eV": null, "reflectance_percent": {"450 nm": 63, "550 nm": 75, "633 nm": 73, "650 nm": 73}, "permittivity_at_633_nm": {"ε1": -20, "ε2": 34}, "interband_ε2": {"0.5 eV": 135, "0.75 eV": 109, "1 eV": 68, "1.25 eV": 51, "1.5 eV": 42, "2 eV": 32, "3 eV": 17, "5 eV": 6.2}, "plasmonic_quality_−ε1/ε2_at_633_nm": 0.58, "colour_CIELAB": {"L*": 89, "a*": -4, "b*": 8, "C*": 9}, "sunlight_absorbed_by_an_opaque_piece_percent": 25, "daylight_through_a_10_nm_film_percent": 14, "absorption_of_a_small_sphere_in_water_um2_per_um3": {"400 to 700 nm": 11, "700 to 1350 nm": 2.4}, "mean_interband_ε2_from_800_to_2500_nm": 77}, "ground_state": {"method": "r²SCAN", "program": "dft", "energy_above_hull_meV_per_atom": 91, "magnetic_order": "none"}, "notes_on_the_results": {"notes": ["The mean ε₁ first rises through zero at 8.70 eV, but with an ε₂ of 2.5 that is too damped to count as a plasmon. With such a loss a zero counts only if its width is under a fifth of its energy, and this one's width is 3.50 eV. The lowest zero that is sharp, or has little loss, is the plasmon at 22.36 eV.", "The mean ε₂ of the transitions between bands is already over 1 at 0.3 eV, the lowest energy that is looked at, so no onset is given. A clear window, in which it stays under 1 just above the plasmon, is looked for only where the plasmon lies under 5 eV.", "The absorption of a small sphere of it in water has no strong, clear peak between 0.5 and 5 eV, but rises to 85 μm² per μm³ by 5 eV. The sphere's plasmon needs ε₁ near −3.5 and a small ε₂."]}, "run_times": {"this_property": ["r²SCAN single point with independent-particle optics (8 atoms, 8×8×8 k-mesh, 142 bands, k·p interpolation between the k-points): 59 s on 4 vCPUs (Intel Xeon)."]}}